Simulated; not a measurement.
{"formula": "Ba3Sr2Ag", "space_group": "Immm", "property": "orbital make-up of the electronic states", "method": {"name": "r²SCAN, with Löwdin's projections of the states", "program": "our DFT code", "known_error": "In our tests on 61 crystals, our DFT code and VASP agreed within 0.05 eV on a centre and 1 point on a share nine times in ten, but another choice of orbitals often changes a share by 10 to 60% of itself, and typically moves a centre by 0.1 eV, or by 0.3 for an early metal's d and 0.7 for a metal's p."}, "notes": ["Our DFT code projects the states on free atoms' orbitals, made orthogonal by Löwdin's method, and our own script averages over energy, so counts and shares are approximate.", "The remaining notes are on the crystal's structure and ground state.", "r²SCAN can give a metal moments that are too large, or that the real one lacks, and can choose the wrong order."], "caution": "Some of these results are doubtful; see the notes after them.", "structure": {"cell": {"a": 4.559, "b": 6.544, "c": 22.876}, "sites": [["Ba", "2a", 0, 0, 0], ["Ba", "4i", 0, 0, 0.3937], ["Sr", "4i", 0, 0, 0.2041], ["Ag", "2d", 0.5, 0, 0.5]], "relaxed_in": "r²SCAN", "starting_structure": "a calculated one from the Alexandria database"}, "values": {"filled_shells": null, "shares_at_the_fermi_level_percent": null}, "ground_state": {"method": "r²SCAN", "program": "our DFT code", "energy_above_hull_meV_per_atom": 66, "magnetic_order": "ferromagnetic", "kind_of_order_is_decided_in_this_method": false}, "notes_on_the_results": {"notes": ["A run for this analysis departs from the ground state's: a moment differs by 0.39 μB. So one of the two isn't converged, or they are in different states. For that reason its figures, which follow, don't count as the crystal's values. Filled states per atom, of the shells that this analysis covers, with their centre, and in brackets their mean energies around the 10% and the 90% mark: Ba 5p, 6.0 electrons at −14.72 eV (−14.87 to −14.62); Ag 4d, 9.9 electrons at −5.29 eV (−5.37 to −5.21). Energies are from the Fermi level, and states are counted down to −12 eV, or −17 for Ba 5p. A shell may have gaps between its marks, and a little weight in a distant band can pull either one far out.", "A run for this analysis departs from the ground state's: a moment differs by 0.39 μB. So one of the two isn't converged, or they are in different states. For that reason its figures, which follow, don't count as the crystal's values. States at the Fermi level, per eV and per atom of each element: Ba 5d 0.818, Sr 4d 0.809 and Ag 4d 0.015. So the states there are 46% Ba 5d, 30% Sr 4d and 24% in other orbitals. The d shells of Ba and Sr are wide enough to take in part of their neighbours' states, so their shares can be too high. All the states, of both spins, per eV and atom: 0.897 at the Fermi level. Below it they average 1.056 over 0.3 eV and 0.783 over 1.5 eV, and above it 1.250 and 1.756. Within 1.5 eV of the Fermi level, and averaged over about 0.1 eV, that density is highest (2.38) at +0.40 eV, and stays above half of that from +0.18 to +1.38 eV. It is lowest (0.55) at the lower end of that range.", "The remaining notes are on the crystal's structure and ground state.", "The magnetic order is undecided, since a rougher run with opposed spins, which are slight within the atomic spheres, ended near or below parallel spins and wasn't followed up."]}, "run_times": {"this_property": ["Our DFT code, r²SCAN single point with density of states, 4 runs (6 atoms, 15×15×15 k-mesh for the density of states, spin-polarised): from 2.6 min (8×8×8 k-mesh) to 6.0 min (12×12×12 k-mesh) on 16 vCPUs (AMD EPYC), summing to 17 min.", "Of these, the runs added for the analysis of the shells (methods run: r²SCAN) used 2.5 vCPU-hours.", "Of these, the runs added for the analysis of the Fermi level (methods run: r²SCAN) used 2.1 vCPU-hours.", "A calculation may also rest on runs that weren't added for it."]}}